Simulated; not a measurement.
{"formula": "LaAu3(CN)6·3H2O", "space_group": "P6_3/mcm", "property": "electric field gradients and quadrupole couplings", "method": {"name": "r²SCAN+rVV10", "program": "dft", "known_error": "These runs use's own PAW data, which differ from the ground state's."}, "notes": ["The gradients are for atoms at rest. Vzz is the tensor's principal value of largest size. A coupling is the size of eQVzz/h, for the isotope's tabulated quadrupole moment Q (Stone, IAEA, INDC(NDS)-0833, 2021).", "Spin–orbit coupling is left out, which can move the gradients at and beside Au. In our tests it moved some heavy elements' by next to nothing, and Bi's in Bi₂Se₃ by over half.", "Our tests had no ²H, and no ¹⁴N in a molecule. Where water or a CH₃, NH₃ or NH₄ group turns, a measured coupling is an average, and can be far smaller.", "The remaining notes are on the crystal's structure and ground state.", "In our tests on compounds of Rh, Ir, Pd, Pt or Au with oxygen or a halogen, the gap in r²SCAN+rVV10 was typically 30 to 50% narrower than HSE06's, which may itself be too wide.", "With spin–orbit coupling a gap in r²SCAN+rVV10 is usually too narrow, so it needn't be nearer the real one than the gap without."], "caution": "The crystal's structure or ground state is in some doubt; see the notes after the results.", "structure": {"cell": {"a": 6.427, "c": 19.101}, "sites": [["La", "2a", 0, 0, 0.25], ["Au", "6f", 0.5, 0, 0], ["C", "12k", 0.3629, 0, 0.0927], ["O", "6g", 0.6132, 0, 0.25], ["N", "12k", 0.2809, 0, 0.1469], ["H", "12k", 0.4774, 0, 0.7092]], "relaxed_in": "r²SCAN+rVV10", "starting_structure": "a measured one from the Crystallography Open Database"}, "values": {"sites": {"La": {"Vzz_1e21_V_per_m2": 2.96, "asymmetry": 0.0, "isotope": "139La", "quadrupole_coupling_size_MHz": 14.7, "highest_NQR_line_MHz": 3.16}, "Au": {"Vzz_1e21_V_per_m2": -81.8, "asymmetry": 0.14, "Vzz_axis": "towards a neighbouring C", "isotope": "197Au", "quadrupole_coupling_size_MHz": 1082, "highest_NQR_line_MHz": 543}, "C": {"Vzz_1e21_V_per_m2": -6.21, "asymmetry": 0.07}, "O": {"Vzz_1e21_V_per_m2": -14.6, "asymmetry": 0.71, "isotope": "17O", "quadrupole_coupling_size_MHz": 9.04, "highest_NQR_line_MHz": 2.51}, "N": {"Vzz_1e21_V_per_m2": -6.89, "asymmetry": 0.08, "isotope": "14N", "quadrupole_coupling_size_MHz": 3.4, "highest_NQR_line_MHz": 2.62}, "H": {"Vzz_1e21_V_per_m2": 3.67, "asymmetry": 0.15, "isotope": "2H", "quadrupole_coupling_size_MHz": 0.253, "highest_NQR_line_MHz": 0.199}}}, "ground_state": {"method": "r²SCAN+rVV10", "program": "dft", "energy_above_hull_meV_per_atom": 268, "magnetic_order": "none"}, "notes_on_the_results": {"notes": ["Among the atoms of Au, Vzz lies along 6 different directions.", "By Löwdin's projections in the DFT code, Au's d orbitals hold 9.48 electrons, and dxy + dx²−y² − (dxz + dyz)/2 − dz² is +0.38, with z along the axis of Vzz. These counts move charge from anions to cations, so they compare only between sites with like neighbours, and to about 0.03 electron. A positive imbalance makes Vzz more positive, but uneven p orbitals, which aren't counted, often outweigh it.", "The gradient at Au is less sure than the known error says. Those of linear gold(I) were 11 to 38% too small, and those of square-planar gold(III) up to 1.9 mm/s off, most of all where the measured one is near zero.", "The remaining notes are on the crystal's structure and ground state.", "Its volume ends 5% smaller than in the measured structure from which it began.", "The ground state's band edges weren't searched for again with spin–orbit coupling, so its gap with that may be too wide."]}, "run_times": {"this_property": ["r²SCAN+rVV10 single point with electric field gradients (50 atoms, 72 k-points): 63 s on 4 vCPUs (Intel Xeon).", "r²SCAN+rVV10 single point (50 atoms, 72 k-points): 24 s on 16 vCPUs (AMD EPYC).", "Together these used 11 vCPU-minutes."]}}